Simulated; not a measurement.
{"formula": "Li2PdO3", "space_group": "C2/m", "property": "band gap", "method": {"name": "HSE06, without phonons or spin–orbit coupling, but for the values that name the coupling", "program": "dft", "known_error": "We have no test on such crystals, and in our tests on nine compounds of Pd, Pt or Ir without moments, none an oxide, fluoride or chloride, HSE06 missed the measured gap by 0.3 eV on average, either way."}, "notes": ["If this gap lies between the filled and the empty d levels of Pd, excitations within that shell can absorb light far below it.", "HSE06's band edges were sought on its k-mesh, at points where the ground state's bands lie at or near their edges, and where its own levels pointed to a narrower gap. So a place that symmetry doesn't fix is usually taken from those bands, and is only rough.", "Coordinates of k are in the reciprocal axes of the conventional cell."], "structure": {"cell": {"a": 5.111, "b": 8.839, "c": 5.073, "beta": 109.66}, "sites": [["Li", "2a", 0, 0, 0], ["Li", "2d", 0, 0.5, 0.5], ["Li", "4g", 0, 0.3365, 0], ["Pd", "4h", 0, 0.1667, 0.5], ["O", "4i", 0.2314, 0, 0.7366], ["O", "8j", 0.2484, 0.1738, 0.2661]], "relaxed_in": "r²SCAN", "starting_structure": "a calculated one from the Materials Project"}, "values": {"band_gap_eV": 3.2, "gap_type": "indirect", "valence_top_at": "zone-boundary point k = (0, 1, 0)", "conduction_bottom_at": "near k = (0.15, 1, 0.38)", "least_direct_gap_eV": 3.39, "least_direct_gap_at": "near k = (0.11, 1, 0.4)", "band_gap_with_spin_orbit_eV": 3.2}, "measured": ["Measured: band gap 2.29 eV (UV-vis diffuse reflectance)."], "ground_state": {"method": "r²SCAN", "program": "dft", "energy_above_hull_meV_per_atom": 0, "band_gap_eV": 1.85, "magnetic_order": "none"}, "notes_on_the_results": {"notes": ["Spin–orbit coupling doesn't change the gap in r²SCAN on this structure, and so is taken not to change HSE06's."]}, "run_times": {"this_property": ["HSE06 single point with band energies (12 atoms, 100 k-points, bands at 6 k-points): 10 s on 16 vCPUs (AMD EPYC).", "r²SCAN+SOC single point with band energies (12 atoms, 100 k-points, with a search for the band edges over many further k-points): 7 s on 16 vCPUs (Intel Xeon).", "Together these used 4.5 vCPU-minutes.", "Of these, the runs added for a study of the band edges with spin–orbit coupling (methods run: r²SCAN+SOC) used 1.9 vCPU-minutes.", "A calculation may also rest on runs that weren't added for it."]}}